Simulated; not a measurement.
{"formula": "Ba5Ru3O12", "space_group": "Pnma", "property": "refractive index and optical absorption", "method": {"name": "r²SCAN by independent particles, moved to HSE06's gap, without excitons, local fields, phonons or spin–orbit coupling", "program": "dft", "known_error": "We have no test on magnets, and in our tests on 54 other crystals with direct gaps over 1.2 eV, it missed the refractive index measured below the gap by 3% on average."}, "notes": ["The onsets share the error of HSE06's gap. In our one test on a magnet of a 4d or 5d metal HSE06's gap was about 2 eV wider than the measured one, and in 44 magnetic insulators of 3d metals it missed by 0.7 eV on average.", "Coordinates of k are in the reciprocal axes of the conventional cell.", "The remaining notes are on the crystal's structure and ground state.", "r²SCAN can choose the wrong magnetic order, or give one to a crystal that really has none."], "caution": "Some of these results are doubtful; see the notes after them.", "structure": {"cell": {"a": 10.93, "b": 5.883, "c": 19.743}, "sites": [["Ba", "4c", 0.0255, 0.25, 0.0734], ["Ba", "4c", 0.0447, 0.25, 0.6763], ["Ba", "4c", 0.1841, 0.25, 0.8694], ["Ba", "4c", 0.1986, 0.25, 0.2453], ["Ba", "4c", 0.3873, 0.25, 0.0301], ["Ru", "4c", 0.1938, 0.25, 0.4301], ["Ru", "4c", 0.2838, 0.25, 0.5573], ["Ru", "4c", 0.3784, 0.25, 0.6727], ["O", "4c", 0.1086, 0.25, 0.5231], ["O", "4c", 0.2815, 0.25, 0.7522], ["O", "4c", 0.3089, 0.25, 0.3597], ["O", "4c", 0.4637, 0.25, 0.5802], ["O", "8d", 0.0177, 0.5205, 0.205], ["O", "8d", 0.0965, 0.0164, 0.3954], ["O", "8d", 0.1924, 0.5258, 0.9836], ["O", "8d", 0.2429, 0.5158, 0.1295]], "relaxed_in": "r²SCAN", "starting_structure": "a guess, made by putting other elements into another crystal's structure, and relaxing or resizing it with learned potentials"}, "values": {"refractive_index_at_long_wavelengths": 2.26, "electronic_permittivity": 5.12, "refractive_index_at_589_nm": 2.43, "refractive_index_at_589_nm_by_polarisation": {"along a": 2.34, "along b": 2.27, "along c": 2.66}, "birefringence_at_long_wavelengths": 0.249, "birefringence_at_589_nm": 0.387, "abbe_number": null, "onset_of_direct_absorption_at_1_per_μm_eV": 1.96, "onset_above_band_gap_eV": 0.13, "onset_of_direct_absorption_at_10_per_μm_eV": 2.74, "direct_absorption_at_589_nm_per_μm": 0.91, "efficiency_of_an_ideal_solar_cell_0.5_μm_thick_by_direct_absorption_percent": 19.4}, "ground_state": {"method": "r²SCAN", "program": "dft", "energy_above_hull_meV_per_atom": 0, "magnetic_order": "antiferromagnetic"}, "notes_on_the_results": {"notes": ["Every transition is moved up by 1.35 eV, which makes the least direct gap 1.83 eV, as in HSE06. That is also its band gap.", "The transition across r²SCAN's least direct gap, at the zone-boundary point k = (0.5, 0, 0), is forbidden or nearly so: its Kane energy 2|p|²/m is under 0.01 eV. No transition at that point up to 3.0 eV higher has a mean Kane energy of 1 eV.", "The polarisations' onsets lie close together: their spread, from where one reaches 1 per μm to where all do, is 0.02 eV.", "Up to 9 eV, the mean ε₂, smoothed by 0.1 eV, has peaks of 4.2 at 3.3 eV, 2.9 at 4.4 eV, 5.8 at 7.2 eV and 5.8 at 8.3 eV.", "Light of 589 nm lies above the direct gap, so the index there is the real part of a complex one, which we haven't tested and which can change fast with the wavelength. The mean index rises by 0.0725 from 656 to 486 nm, for an Abbe number of 19.8, which doesn't count, since the crystal absorbs at or near those wavelengths.", "Sunlight (AM1.5G) offers 18.9 mA/cm² above the band gap of 1.83 eV, of which a film 500 nm thick on a mirror, with no reflection at its front, absorbs 13.9. With only the radiative loss of a perfect absorber with that gap, a film's efficiency would be 19.4%. That is as uncertain as the absorption near the edge.", "The shift exceeds the gap that it corrects, so the strength of the absorption near the edge is uncertain. Where that absorption is strong, the index is uncertain too, even at long wavelengths. In a magnet one shift for all transitions is crude, and those within an ion's own shell, which colour many such crystals, are missing.", "HSE06 can hold up moments and open a false gap in a compound of a 4d or 5d metal that is really a metal, as many ruthenates and molybdates are.", "The remaining notes are on the crystal's structure and ground state.", "Without a U, the gap in r²SCAN of a compound with moments on an open d shell can be several times too narrow.", "The ground state leaves out spin–orbit coupling, which is strong on Ru, and can change or remove the moments, and with them the order and any gap."]}, "run_times": {"this_property": ["HSE06 single point with band energies (80 atoms, 4 k-points, bands at 2 k-points, spin-polarised): 2.5 min on 32 vCPUs (AMD EPYC).", "r²SCAN single point with independent-particle optics (80 atoms, 36 k-points, 18-point k-mesh for the optics, 759 bands, k·p interpolation between the k-points, spin-polarised): 11 min on 16 vCPUs (AMD EPYC).", "r²SCAN single point with independent-particle optics (80 atoms, 36 k-points, 1 k-point for the optics, 252 empty bands, spin-polarised): 16 min on 16 vCPUs (AMD EPYC).", "Together these used 8.6 vCPU-hours."]}}